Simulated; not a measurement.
{"formula": "Ac2SiO4(CO3)", "space_group": "P-1", "property": "relaxed structure and formation energy", "method": {"name": "r²SCAN", "program": "dft", "known_error": "On oxides and halides in our tests, it missed measured formation enthalpies by 0.07 eV per atom and volumes by 1% on average."}, "notes": ["A learned potential took the relaxation's first steps, and DFT finished it. No distortion of lower symmetry was looked for, except any that an order of spins or orbitals brings, so the crystal may be unstable against one.", "The values with spin–orbit coupling rest on a further run, with no atom moved. All the others leave it out.", "The hull is built from a list of measured and predicted phases of these elements, in the same method. Most of those were relaxed by a learned potential and then loosely by DFT, which in a few left the potential's cell as it was.", "A label such as Ac1 counts that element's sites, in the structure's order.", "Our list of phases has no other structure of this formula, so none was compared.", "Actinium has no stable isotope, so this crystal is radioactive.", "The gap in r²SCAN is typically 20 to 30% too narrow, by our tests."], "values": {"formation_energy_eV_per_atom": -3.108, "energy_above_hull_meV_per_atom": 0, "cohesive_energy_eV_per_atom": 6.67, "band_gap_eV": 5.48, "gap_is_direct": false, "least_direct_gap_eV": 5.55, "density_g_per_cm3": 6.59, "volume_Å3_per_atom": 13.88, "magnetic_order": "none", "formation_energy_with_spin_orbit_eV_per_atom": -3.104, "band_gap_with_spin_orbit_eV": 5.48, "least_direct_gap_with_spin_orbit_eV": 5.54, "dimensions_of_bonding": 3, "is_polar": false, "nearest_neighbours_Å": {"C–O": 1.28, "Si–O": 1.62, "Ac–O": 2.53}, "neighbours": {"Ac1": "8 O at 2.53 to 2.72 Å [distorted AcO₈ triangular dodecahedron; 1 more O at 3.48 Å]", "Ac2": "9 O at 2.56 to 2.99 Å", "Si": "4 O at 1.62 to 1.66 Å [SiO₄ tetrahedron, angles 104 to 114°]", "C": "3 O (2 at 1.28 and 1 at 1.29 Å)", "O1 and O4": "1 Si at 1.65 to 1.66 Å and 3 Ac at 2.57 to 2.92 Å", "O2": "1 Si at 1.63 Å and 3 Ac (1 at 2.64, 1 at 2.65 and 1 at 2.99 Å)", "O3, O6 and O7": "1 C at 1.28 to 1.29 Å and 2 Ac at 2.53 to 2.72 Å", "O5": "1 Si at 1.62 Å and 2 Ac at 2.56 Å"}, "shortest_distances_of_other_pairs_Å": {"Ac–Si": 3.32, "Ac–Ac": 3.74}, "lowest_mixture_of_other_formulas": [{"formula": "Ac2Si2O7", "space_group": "P2_1/c", "share_of_atoms": 0.5, "formation_energy_eV_per_atom": -3.51, "structure_is_by_analogy": true}, {"formula": "Ac2(CO3)3", "space_group": "I2_13", "share_of_atoms": 0.318, "formation_energy_eV_per_atom": -2.478, "structure_is_by_analogy": true}, {"formula": "Ac2O2(CO3)", "space_group": "C2/c", "share_of_atoms": 0.182, "formation_energy_eV_per_atom": -3.027, "structure_is_by_analogy": true}], "energy_above_that_mixture_meV_per_atom": -14}, "structure": {"cell": {"a": 6.861, "b": 6.936, "c": 7.236, "alpha": 117.04, "beta": 94.55, "gamma": 90.36}, "sites": [["Ac", "2i", 0.0934, 0.2565, 0.283], ["Ac", "2i", 0.3587, 0.221, 0.7827], ["Si", "2i", 0.1499, 0.7595, 0.2296], ["C", "2i", 0.3996, 0.6919, 0.7354], ["O", "2i", 0.0136, 0.1581, 0.8972], ["O", "2i", 0.0254, 0.6555, 0.3491], ["O", "2i", 0.2784, 0.8371, 0.751], ["O", "2i", 0.2824, 0.9819, 0.3874], ["O", "2i", 0.2996, 0.5946, 0.0775], ["O", "2i", 0.3497, 0.4911, 0.6211], ["O", "2i", 0.4309, 0.2475, 0.162]], "relaxed_in": "r²SCAN", "before_relaxation": {"source": "a guess, made by putting other elements into another crystal's structure, and relaxing or resizing it with learned potentials", "space_group": "P-1", "cell": {"a": 6.833, "b": 6.864, "c": 7.162, "alpha": 116.97, "beta": 94.71, "gamma": 90.68}, "sites": [["Ac", "2i", 0.095, 0.2548, 0.2837], ["Ac", "2i", 0.359, 0.2179, 0.782], ["Si", "2i", 0.1512, 0.7557, 0.2265], ["C", "2i", 0.4002, 0.6906, 0.7364], ["O", "2i", 0.0133, 0.1595, 0.8989], ["O", "2i", 0.0276, 0.6542, 0.3501], ["O", "2i", 0.2765, 0.8342, 0.7516], ["O", "2i", 0.2864, 0.9788, 0.3854], ["O", "2i", 0.2976, 0.5891, 0.0708], ["O", "2i", 0.353, 0.4864, 0.621], ["O", "2i", 0.43, 0.2448, 0.1587]]}}, "notes_on_the_results": {"notes": ["Through its 8 O, Ac1 shares a face with 1 Ac, edges with 4 Ac and 1 Si, and corners with 2 Ac, 3 Si and 3 C. Through its 9 O, Ac2 shares a face with 1 Ac, edges with 4 Ac and 2 Si, and corners with 2 Ac, 2 Si and 3 C. Through its 4 O, Si shares edges with 3 Ac, and corners with 5 Ac. Through its 3 O, C shares corners with 6 Ac.", "The formation energy is relative to fcc Ac, diamond Si, graphite and O₂ molecules.", "The relaxed crystal is itself among the listed phases, one built by analogy with a form of Y₂SiCO₇.", "No moments survive from a start with parallel spins.", "The band gap is indirect, from Γ to the zone-boundary point k = (0.5, 0, 0). The least direct gap lies at Γ. Here k is in the reciprocal axes of the conventional cell."]}, "run_times": {"relaxation_and_ground_state": ["The learned potential PET-MAD, first guess at the structure, which DFT may not use (22 atoms): 13 s on 4 vCPUs (AMD EPYC).", "r²SCAN single point, 2 runs (22 atoms): 28 s (36 k-points, spin-polarised) and 38 s (140 k-points) on 16 vCPUs (Intel Xeon).", "r²SCAN single point (22 atoms, 3×3×3 k-mesh): 29 s on 4 vCPUs (Intel Xeon).", "r²SCAN relaxation (22 atoms, 36 k-points, 10 steps): 2.9 min on 16 vCPUs (Intel Xeon).", "r²SCAN single point with band energies, 2 runs (22 atoms, 36 k-points): 17 s (bands at 29 k-points) and 46 s (bands at 140 k-points) on 16 vCPUs (Intel Xeon).", "r²SCAN+SOC single point with band energies (22 atoms, 3×3×3 k-mesh, bands at 14 k-points): 1.8 min on 16 vCPUs (Intel Xeon).", "Together these used 1.9 vCPU-hours."]}}